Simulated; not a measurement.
{"formula": "Ba2Au3Sb", "space_group": "Fmmm", "property": "Bader charges", "method": {"name": "r²SCAN, with Bader's analysis of the density", "program": "our DFT code", "known_error": "In our tests on over 100 crystals, our DFT code's and VASP's mean charges of an element differed by 0.01 e in the median, and by about 0.3 e at most, in perchlorates, where our DFT code's match a calculation with all the electrons."}, "notes": ["A Bader charge is not an oxidation state: in a salt it's usually smaller, and in an alloy it also counts how the atoms share the space.", "Our own script averages the atoms' charges, and gives any maximum of the density on a bond between two like atoms of a non-metal or metalloid to those atoms.", "Electrons between the atoms, as in an electride, count as an atom's unless the density has a maximum there.", "The values leave out spin–orbit coupling."], "structure": {"cell": {"a": 8.882, "b": 9.66, "c": 16.786}, "sites": [["Ba", "8f", 0.25, 0.25, 0.25], ["Ba", "8g", 0.2366, 0, 0], ["Au", "8i", 0, 0, 0.167], ["Au", "16m", 0, 0.2499, 0.4171], ["Sb", "8i", 0, 0, 0.3351]], "relaxed_in": "r²SCAN", "starting_structure": "a calculated one from the Alexandria database"}, "values": {"mean_charges_e": {"Ba": 1.38, "Au": -0.72, "Sb": -0.59}, "mean_basin_volumes_Å3": {"Ba": 27.1, "Au": 30.4, "Sb": 34.6}}, "ground_state": {"method": "r²SCAN", "program": "our DFT code", "energy_above_hull_meV_per_atom": 50, "magnetic_order": "none"}, "run_times": {"this_property": ["Our DFT code, r²SCAN single point with Bader charges (12 atoms, 256 k-points): 18 s on 16 vCPUs (AMD EPYC)."]}}